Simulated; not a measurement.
{"formula": "Bi2Ti4O11", "space_group": "C2/c", "property": "electronic permittivity and Born charges", "method": {"name": "HSE06 perturbation theory, with the ions held, on the structure from r²SCAN", "program": "dft", "known_error": "In our tests of HSE06 on 19 crystals without moments, the electronic permittivity was typically 2% from the measured one, and at worst 35% too low."}, "notes": ["The indices and the reflectance, at normal incidence, hold well below the gap and above the vibrations, and the polarisability is by Clausius and Mossotti's relation. A single permittivity is a mean over directions, and the single index and the reflectance follow from the mean electronic permittivity. The principal indices are listed lowest first, and the birefringence is their spread.", "Tensors have x along a and y in the plane of a and b, and a Born tensor is that of the atom at its site's listed position, with a row for each direction of the field. An element's sites are numbered in the structure's order.", "The structure's stability wasn't tested in HSE06.", "The values leave out spin–orbit coupling."], "values": {"electronic_permittivity": 5.49, "refractive_index": 2.34, "principal_refractive_indices": [2.268, 2.373, 2.383], "birefringence": 0.115, "reflectance_below_the_gap": 0.161, "electronic_polarisability_Å3_per_formula_unit": 29.9, "electronic_permittivity_tensor": [[5.16, 0, 0.08], [0, 5.63, 0], [0.08, 0, 5.66]], "born_charges_e": [{"site": "Bi", "mean": 4.25, "tensor": [[3.44, 0.14, -0.31], [0.24, 4.97, -0.09], [-0.37, -0.33, 4.35]]}, {"site": "Ti1", "mean": 6.03, "tensor": [[5.97, 0.13, 0.53], [0.15, 5.55, 0.04], [-0.03, -0.16, 6.56]]}, {"site": "Ti2", "mean": 6.17, "tensor": [[5.85, -0.06, 0.31], [-0.04, 6.57, 0.08], [0.69, 0.23, 6.09]]}, {"site": "O1", "mean": -3.18, "tensor": [[-2.48, 0, 1.11], [0, -1.2, 0], [2.22, 0, -5.85]]}, {"site": "O2", "mean": -3.06, "tensor": [[-4.28, 0.07, -2.17], [0.1, -1.33, 0.01], [-2.41, -0.1, -3.55]]}, {"site": "O3", "mean": -2.99, "tensor": [[-1.84, 0.06, 0.61], [0.01, -4.68, 0.09], [0.66, -0.02, -2.46]]}, {"site": "O4", "mean": -3.14, "tensor": [[-1.82, -0.06, 0.65], [-0.04, -5.46, 0], [0.59, 0.14, -2.15]]}, {"site": "O5", "mean": -2.65, "tensor": [[-2.81, -0.19, -0.14], [-0.49, -2.72, 0.42], [0.35, 0.33, -2.41]]}, {"site": "O6", "mean": -3.02, "tensor": [[-3.27, -0.08, -0.04], [-0.1, -2.3, -0.43], [-0.59, -0.59, -3.5]]}]}, "structure": {"cell": {"a": 14.673, "b": 3.805, "c": 15, "beta": 93.01}, "sites": [["Bi", "8f", 0.1788, 0.1717, 0.3197], ["Ti", "8f", 0.0522, 0.2508, 0.6403], ["Ti", "8f", 0.1464, 0.26, 0.0171], ["O", "4e", 0, 0.7718, 0.25], ["O", "8f", 0.054, 0.2496, 0.9254], ["O", "8f", 0.0786, 0.2519, 0.1285], ["O", "8f", 0.1376, 0.2469, 0.5345], ["O", "8f", 0.1839, 0.259, 0.7228], ["O", "8f", 0.2308, 0.2335, 0.9171]], "relaxed_in": "r²SCAN", "starting_structure": "a measured one from the Crystallography Open Database"}, "ground_state": {"method": "r²SCAN", "program": "dft", "energy_above_hull_meV_per_atom": 0, "magnetic_order": "none"}, "notes_on_the_results": {"notes": ["The remaining notes are on the crystal's structure and ground state.", "Without spin–orbit coupling, a wide gap in r²SCAN of an oxide of Bi is typically within about 10% of the measured edge of absorption."]}, "run_times": {"this_property": ["HSE06 single point (34 atoms, 15 k-points): 24 s on 16 vCPUs (AMD EPYC).", "HSE06 DFPT permittivity and Born charges with their ground state (34 atoms, 15 k-points, further k-points of its own for the field's response): 1.8 min on 32 vCPUs (AMD EPYC).", "Together these used 63 vCPU-minutes."]}}